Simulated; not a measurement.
{"property": "the formation energy and dipole of a step, from a vicinal face", "crystal": "fcc Ni", "terrace": "(100)", "step": "the step along [010]", "vicinal_face": "(301)", "PBEsol_sizes_ang": {"terraces' width": 5.19, "step's period": 3.46, "step's height": 1.73}, "series": ["The step along [010] on Ni(100), by the terraces' width", "The step along [010] between (100) terraces, on the (301) faces of fcc crystals, by the crystal"], "method": "Plane-wave PAW DFT in VASP 6.6.1, in r²SCAN+rVV10, PBEsol, RPBE and LDA, with the dataset Ni (made for PBE), a cutoff of 400 eV and 0.3 eV of first-order Methfessel–Paxton smearing, from which the energies are extrapolated to none. In rVV10, b is 11.95. PBEsol relaxed the atoms, keeping their symmetry, until no force passed 0.008 eV/Å, with rough real-space projectors and 42 k-points in the whole zone. Each method's energy is a single point on that structure, stretched to the method's own bulk lattice, on 204 k-points in PBEsol and as dense a mesh in the others. Each slab's energy includes a small correction for the truncation of its Ewald sum. The runs began ferromagnetic, with collinear spins. There is no spin–orbit, zero-point or thermal term. No reconstruction was tried, though some real faces and edges have one.", "definitions": "A vicinal face is a regular staircase of terraces and steps, each one layer high. The step's energy is the face's energy less that of its terraces, for each period or length of step, so it includes the steps' interaction at this spacing. The terraces' part is read from a straight line through the energies of relaxed flat slabs of 5 to 15 layers, whose single points have 2048 k-points, at as many Ni atoms for the area projected on the terrace. That fit, and the mean that gives the terrace's work function, weight the thicker slabs more. The dipole is the fall in the work function from the flat terrace's, times the face's area for each period of step and the vacuum's permittivity, and is positive with its positive end outward. Each slab was cut from the bulk crystal with a centre of inversion, so that its two faces are alike, and no atom is held. Lengths are in Å, and atoms are listed from the outermost in. Neighbours are those within 2.94 Å as cut. An atom's move and the mean change in its distances to them are from the slab as cut. Its d centre is the mean energy of its filled d states, relative to the Fermi level. Its moment is that within its PAW sphere.", "known_errors": "This method missed our check against 13 measured step energies, some of which are free energies at high temperature. r²SCAN+rVV10's median error was 17% (PBEsol 11%, LDA 14%, RPBE 41%), within our mark of 20%, but only 61% of clearly different pairs came in the right order, where we asked for 80%. Its eight values on Cu, Ag, Pt and Pb were all within 20%, and two on TiN(100) within 31%. On Nb(110) it was five times the measured value, whose surface probably held oxygen. Its dipoles were 28% under the measured one on Cu(111), and 76% under on Pt(111). In PBEsol tests, steps' energies on Cu(111), Cu(100), Ru(0001), Mo(110) and Ir(111) stayed within ±1.5% in slabs 16 to 24 Å thick. Al's were up to 17% higher at 18 Å than at 24 Å with a denser k-mesh and wider smearing, and their dipoles were up to 3.5 times as large, or of the other sign. From 24 to 36 Å, four of Al's then stayed within ±3%, though their dipoles still moved by 10 to 28%. One on Ir(110) varied by ±9% from 18 to 30 Å, one on Pb(100) by ±10% from 18 to 24 Å, and one on Pb(111) by ±13% from 18 to 36 Å. On wide terraces of Cu and Ag, a k-mesh 1.7 times as dense each way moved them by 1 to 3%. Relaxing in each method moved those on Cu, Ru, Mo and TiN(100) by at most 0.5%. None of 13 steps found a lower structure when shaken in a cell twice as long.", "step_energy_meV_per_period": {"r²SCAN+rVV10": 379, "PBEsol": 402, "RPBE": 312, "LDA": 429}, "step_energy_meV_per_ang": {"r²SCAN+rVV10": 109.1, "PBEsol": 116.2, "RPBE": 87.9, "LDA": 125.2}, "agreement": "The methods agree on its sign, and their range is 31% of their mean.", "changes_in_PBEsol's_energy_per_period_in_numerical_checks": {"a slab about 13 Å thick in place of 18": "+2 meV (0%)", "a k-mesh about 1.25 times as coarse each way": "+0 meV (0%)", "the two flat slabs of the nearest thicknesses in place of the line through all": "+1 meV (0%)"}, "vicinal_face's_surface_energy_J_per_m2": {"r²SCAN+rVV10": 3.019, "PBEsol": 2.834, "RPBE": 2.11, "LDA": 3.081}, "vicinal_face's_work_function_eV": {"PBEsol": 4.7, "RPBE": 4.38, "LDA": 4.99}, "step_dipole_debye_per_period": {"PBEsol": 0.176, "RPBE": 0.173, "LDA": 0.166}, "left_out": "That work function and the dipole aren't given in r²SCAN+rVV10, where the runs met their tolerance on the energy before the densities had settled enough for those.", "change_in_PBEsol's_dipole_on_the_thinner_slab": "+0.003 debye (2%)", "in_PBEsol": {"missing_neighbours_per_period_beyond_the_terraces'": 2.0, "estimate_from_the_terrace's_energy_and_square_roots_of_neighbour_counts_meV_per_period": 549, "fall_in_the_step's_energy_by_relaxation_meV_per_period": 53, "slab": {"face": "(301)", "atoms": {"Ni": 31}, "thickness_in_the_terrace's_layers": 10.3, "cell_ang": [[3.462, 0.0, 0.0], [0.0, 5.474, 0.0], [0.0, 0.0, 28.4]], "upper_face's_atoms_that_lack_neighbours": ["Ni at 1.73 2.70 22.29; 6 neighbours; moved by +0.00 -0.03 -0.12; bonds -2.6%; d centre -1.60 eV; 0.78 μB", "Ni at 0.00 1.11 21.79; 8 neighbours; moved by +0.00 +0.01 -0.08; bonds -1.6%; d centre -1.76 eV; 0.72 μB", "Ni at 1.73 4.94 21.32; 9 neighbours; moved by +0.00 +0.02 +0.01; bonds -0.4%; d centre -1.80 eV; 0.70 μB", "Ni at 0.00 3.31 20.81; 11 neighbours; moved by +0.00 +0.03 +0.04; bonds -0.5%; d centre -2.03 eV; 0.64 μB"]}}, "terrace's_surface_energy_J_per_m2": {"r²SCAN+rVV10": 2.846, "PBEsol": 2.628, "RPBE": 1.96, "LDA": 2.857}, "terrace's_work_function_eV": {"r²SCAN+rVV10": 5.08, "PBEsol": 5.05, "RPBE": 4.71, "LDA": 5.33}, "bulk_lattices_ang": {"r²SCAN+rVV10": {"a": 3.47}, "PBEsol": {"a": 3.462}, "RPBE": {"a": 3.554}, "LDA": {"a": 3.426}}, "bulk_moments_muB": {"r²SCAN+rVV10": 0.73, "PBEsol": 0.63, "RPBE": 0.66, "LDA": 0.6}, "run_times": ["r²SCAN+rVV10 fit of a bulk lattice, in VASP (1 atoms): 470 s on 16 vCPUs (AMD EPYC).", "PBEsol fit of a bulk lattice, in VASP (1 atoms): 123 s on 16 vCPUs (AMD EPYC).", "RPBE fit of a bulk lattice, in VASP (1 atoms): 62 s on 16 vCPUs (Intel Xeon).", "LDA fit of a bulk lattice, in VASP (1 atoms): 122 s on 16 vCPUs (AMD EPYC).", "PBEsol relaxation of a slab, in VASP (31 atoms): 726 s on 32 vCPUs (AMD EPYC).", "r²SCAN+rVV10 single point of a slab, in VASP (31 atoms): 8,315 s on 32 vCPUs (Intel Xeon).", "PBEsol relaxation of a slab, in VASP, 12 runs (5 to 23 atoms): 201 to 2,335 s each on 16 vCPUs (AMD EPYC, Intel Xeon).", "r²SCAN+rVV10 single point of a slab, in VASP, 12 runs (5 to 15 atoms): 749 to 16,497 s each on 16 vCPUs (AMD EPYC, Intel Xeon).", "PBEsol single point of a slab, in VASP, 2 runs (31 atoms): 1,258 to 1,821 s each on 32 vCPUs (AMD EPYC, Intel Xeon).", "PBEsol single point of a slab, in VASP, 16 runs (5 to 23 atoms): 208 to 4,193 s each on 16 vCPUs (AMD EPYC, Intel Xeon).", "RPBE single point of a slab, in VASP (31 atoms): 1,819 s on 32 vCPUs (AMD EPYC).", "RPBE single point of a slab, in VASP, 16 runs (5 to 15 atoms): 253 to 4,402 s each on 16 vCPUs (AMD EPYC, Intel Xeon).", "LDA single point of a slab, in VASP (31 atoms): 2,207 s on 32 vCPUs (AMD EPYC).", "LDA single point of a slab, in VASP, 16 runs (5 to 15 atoms): 272 to 4,782 s each on 16 vCPUs (AMD EPYC, Intel Xeon)."]}